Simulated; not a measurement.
{"formula": "AgBiCr4O14", "space_group": "I4", "property": "surface energy and band edges", "of": {"face": "(1 0 0)", "termination": "O, with O at 0.23 Å, half a plane of O at 0.41 Å and Cr at 1.19 Å beneath it as cut"}, "method": {"name": "r²SCAN on a slab, with HSE06 for the band edges that are marked so", "program": "dft", "known_error": "In our tests on ten faces, ionisation energies were on average 0.4 eV off in HSE06 and 0.8 in r²SCAN, and up to 1.1 and 1.7 too low (MgO), and seven faces' affinities 0.3 and 0.4 eV off on average, and up to 0.9 and 1.2; the surface energy is untested."}, "notes": ["The band edges are the crystal's own, and leave out the face's states in the gap.", "The cut isn't flat, but goes round some atoms.", "The cut breaks 5.8 Ag–O (2.39 to 2.66 Å) and 5.8 Bi–O (2.38 to 2.44 Å) bonds per nm², for the two new faces together.", "The slab is bare and stoichiometric. A learned potential (PET-OMat) chose its cut and starting positions, from which r²SCAN relaxed it, with its middle held. A reconstruction may have been missed.", "The remaining notes are on the crystal's structure and ground state.", "With spin–orbit coupling a gap in r²SCAN is usually too narrow, so it needn't be nearer the real one than the gap without."], "values": {"surface_energy_J_per_m2": 0.3, "ionisation_energy_eV": 8.37, "electron_affinity_eV": 6.33, "ionisation_energy_hse06_eV": 9.21, "electron_affinity_hse06_eV": 6.03, "gap_at_face_eV": 1.58, "filled_surface_states_above_valence_top_eV": 0.35, "empty_surface_states_below_conduction_bottom_eV": 0.1, "tensile_surface_stress_averaged_over_directions_N_per_m": 0.9, "outer_atoms_move_out_from_slab_middle_A": {"O": -0.12}}, "structure": {"cell": {"a": 8.537, "c": 8.056}, "sites": [["Ag", "2a", 0, 0, -0.0075], ["Bi", "2a", 0, 0, 0.4107], ["Cr", "8c", 0.1205, 0.3379, 0.7104], ["O", "4b", 0, 0.5, 0.1861], ["O", "8c", 0.0724, 0.246, 0.8743], ["O", "8c", 0.0991, 0.2256, 0.5491], ["O", "8c", 0.1031, 0.8015, 0.2227]], "relaxed_in": "r²SCAN", "starting_structure": "a measured one from the Crystallography Open Database", "slab": {"atoms": 100, "thickness_A": 21.3, "surface_cell": {"a": 8.06, "b": 8.54, "gamma": 90.0}}}, "ground_state": {"method": "r²SCAN", "program": "dft", "energy_above_hull_meV_per_atom": 0, "magnetic_order": "none"}, "notes_on_the_results": {"notes": ["The values leave out spin–orbit coupling, which takes the crystal's gap from 2.04 to 1.90 eV, and can move both band edges.", "The remaining notes are on the crystal's structure and ground state.", "Without spin–orbit coupling, a wide gap in r²SCAN of an oxide of Bi is typically within about 10% of the measured edge of absorption."]}, "run_times": {"this_property": ["The learned potential PET-OMat, first guess at the structure, which DFT may not use (20 atoms): 11 s on 4 vCPUs (AMD EPYC).", "The learned potential PET-OMat, screening and relaxations of candidate slabs, 4 runs (at most 128 atoms): from 3.7 min (1 face) to 14 min (13 faces) on 16 vCPUs, summing to 26 min.", "r²SCAN single point, 12 runs: from 24 s (60 atoms, 4 k-points, cell with vacuum) to 4.1 min (60 atoms, 64 k-points, cell with vacuum) on 16 vCPUs (AMD EPYC), summing to 17 min.", "r²SCAN single point, 4 runs (20 atoms): from 16 s (54 k-points) to 35 s (45 k-points) on 4 vCPUs (AMD EPYC), summing to 94 s.", "r²SCAN relaxation in a fixed cell, 4 runs (cell with vacuum): from 69 s (60 atoms, 4 k-points, 10 steps) to 4.0 min (120 atoms, 6 k-points, 10 steps) on 16 vCPUs (AMD EPYC), summing to 9.3 min.", "r²SCAN single point with band energies, 2 runs (cell with vacuum): 2.8 min (100 atoms, 9 k-points, bands at 16 k-points) and 3.4 min (120 atoms, 6 k-points, bands at 17 k-points) on 16 vCPUs (AMD EPYC).", "r²SCAN single point with band energies, 2 runs (20 atoms, bands at 1 k-point): 12 s (32 k-points) and 12 s (3×3×3 k-mesh) on 4 vCPUs (AMD EPYC).", "HSE06 single point with band energies (20 atoms, 32 k-points, bands at 2 k-points): 37 s on 16 vCPUs (AMD EPYC).", "HSE06 single point (60 atoms, 4 k-points, cell with vacuum): 26 min on 16 vCPUs (AMD EPYC).", "Together these used 23 vCPU-hours.", "These runs were for 4 cuts of its faces together."]}}